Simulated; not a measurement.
{"formula": "LaFeRhGe2", "space_group": "I-4m2", "property": "altermagnetism and spin splitting", "method": {"name": "r²SCAN", "program": "our DFT code", "known_error": "Its classing of a given order agreed with a second analysis for all 137 antiferromagnets in our tests, so it is as sure as the calculated order and structure."}, "notes": ["In the calculated order, spins are opposed in all of the Fe–Fe pairs at 4.19 Å and in none at 5.92 Å. The real crystal's pattern can be another.", "The remaining notes are on the crystal's structure and ground state.", "r²SCAN puts the magnetic metals Cr, Fe and Co too low in energy beside many of their compounds, so one that has been made can seem unstable, most of all where that element is among its competing phases.", "r²SCAN can give a metal moments that are too large, or that the real one lacks, and can choose the wrong order."], "caution": "The crystal's structure or ground state is in some doubt; see the notes after the results.", "values": {"is_altermagnet": false, "largest_spin_moment_within_a_sphere_μB": 2.9}, "structure": {"cell": {"a": 4.187, "c": 10.605}, "sites": [["La", "2a", 0, 0, 0], ["Fe", "2c", 0, 0.5, 0.25], ["Rh", "2d", 0, 0.5, 0.75], ["Ge", "4e", 0, 0, 0.3732]], "relaxed_in": "r²SCAN", "starting_structure": "a calculated one, made by putting other elements into a structure from the Materials Project or the Crystallography Open Database and relaxing it with the learned potential PET-OMat"}, "ground_state": {"method": "r²SCAN", "program": "our DFT code", "energy_above_hull_meV_per_atom": 60, "magnetic_order": "antiferromagnetic"}, "repeats": [{"of": "an analysis of altermagnetism", "report": ["VASP calculated it again in r²SCAN, from its magnetic order and with no atom moved. The largest moment in an atom's sphere is 2.91 μB, where it was 2.90.", "Spin symmetry: it isn't an altermagnet, since a translation takes one spin's atoms to the other's, which makes the two spins' bands the same at every k-point. None of the orders that the ground state searched is one.", "VASP made no search of its own for magnetic orders."], "run_times": {"this_calculation": ["VASP, r²SCAN single point (10 atoms, 3×3×3 k-mesh, spin-polarised, light settings): 43 min on 4 vCPUs (AMD EPYC).", "VASP, r²SCAN single point (10 atoms, 256 k-points, spin-polarised): 25 min on 16 vCPUs (AMD EPYC).", "Together these used 9.5 vCPU-hours."]}}], "notes_on_the_results": {"notes": ["It isn't an altermagnet, since a translation takes one spin's atoms to the other's, which makes the two spins' bands the same at every k-point. None of the orders that were searched is one.", "The remaining notes are on the crystal's structure and ground state.", "In its magnetic order, a distortion strains the crystal by up to 0.3%, which is averaged out in the structure that is given."]}}